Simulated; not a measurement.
{"formula": "Y8IrS3", "space_group": "P6_3mc", "property": "orbital make-up of the electronic states", "method": {"name": "r²SCAN+rVV10, with Löwdin's projections of the states", "program": "our DFT code", "known_error": "In our tests on 61 crystals, our DFT code and VASP agreed within 0.05 eV on a centre and 1 point on a share nine times in ten, but another choice of orbitals often changes a share by 10 to 60% of itself, and typically moves a centre by 0.1 eV, or by 0.3 for an early metal's d and 0.7 for a metal's p."}, "notes": ["Our DFT code projects the states on free atoms' orbitals, made orthogonal by Löwdin's method, and our own script averages over energy, so counts and shares are approximate.", "The values leave out spin–orbit coupling.", "The remaining notes are on the crystal's structure and ground state.", "r²SCAN+rVV10 can give a metal moments that are too large, or that the real one lacks, and can choose the wrong order."], "values": {"filled_shells": null, "shares_at_the_fermi_level_percent": null}, "structure": {"cell": {"a": 7.626, "c": 12.822}, "sites": [["Y", "2a", 0, 0, 0], ["Y", "2b", "1/3", "2/3", 0.2365], ["Y", "6c", 0.1618, 0.8382, 0.7437], ["Y", "6c", 0.4994, 0.5006, 0.503], ["Ir", "2b", "1/3", "2/3", 0.629], ["S", "6c", 0.1691, 0.8309, 0.3711]], "relaxed_in": "r²SCAN+rVV10", "starting_structure": "a calculated one from the Alexandria database"}, "ground_state": {"method": "r²SCAN+rVV10", "program": "our DFT code", "energy_above_hull_meV_per_atom": 89, "magnetic_order": "ferromagnetic"}, "notes_on_the_results": {"notes": ["A run for this analysis departs from the ground state's: a moment differs by 0.47 μB. So one of the two isn't converged, or they are in different states. For that reason its figures, which follow, don't count as the crystal's values. Filled states per atom, of the shells that this analysis covers, with their centre, and in brackets their mean energies around the 10% and the 90% mark: Y 4d, 2.0 electrons at −1.96 eV (−6.57 to −0.18); Ir 5d, 8.0 electrons at −3.00 eV (−3.16 to −2.74); S 3p, 4.6 electrons at −5.10 eV (−5.78 to −3.82). Energies are from the Fermi level, and states are counted down to −12 eV, or −17 for Y 4d and S 3p. A shell may have gaps between its marks, and a little weight in a distant band can pull either one far out. The d shell of Y is wide enough to take in part of its neighbours' states, so its count can be too high.", "A run for this analysis departs from the ground state's: a moment differs by 0.47 μB. So one of the two isn't converged, or they are in different states. For that reason its figures, which follow, don't count as the crystal's values. States at the Fermi level, per eV and per atom of each element: Y 4d 0.448, Ir 5d 0.070 and S 3p 0.029. So the states there are 84% Y 4d, 2% Ir 5d, 2% S 3p and 12% in other orbitals. The d shell of Y is wide enough to take in part of its neighbours' states, so its share can be too high. All the states, of both spins, per eV and atom: 0.355 at the Fermi level. Below it they average 0.999 over 0.3 eV and 0.694 over 1.5 eV, and above it 0.713 and 0.745. Averaged over about 0.1 eV, the curve that gives those means has 0.729 at its own Fermi level, so the figures at the Fermi level depend much on how the states are smeared and sampled. Within 1.5 eV of the Fermi level, and averaged over about 0.1 eV, that density is highest (1.20) at +1.45 eV. It is lowest (0.29) at −1.25 eV."]}, "run_times": {"this_property": ["Our DFT code, r²SCAN+rVV10 single point with density of states, 4 runs (24 atoms, 500-point k-mesh for the density of states, spin-polarised): from 2.2 min (108 k-points) to 17 min (320 k-points) on 16 vCPUs, summing to 37 min."]}}